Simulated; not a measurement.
{"formula": "CoP2O6", "space_group": "C2/c", "property": "lattice thermal conductivity", "of": {"temperature_K": 600}, "method": {"name": "the phonons' Boltzmann equation with three-phonon, four-phonon and isotope scattering but none by spins, and wave-like tunnelling between branches, on forces from r²SCAN+U", "program": "The DFT code, and phono3py 4.13, with our own scripts for the force constants, the four-phonon rates and the isotopes' scattering", "known_error": "In our test of r²SCAN near 300 K on 7 crystals with such strongly damped phonons, it was typically a factor of 1.4 from the measured value, and mostly too low. None of those was a metal or a magnet, or held hydrogen. Our first tests had four-phonon rates from the quartic constants alone. With this record's method, on r²SCAN's or r²SCAN+rVV10's forces from the DFT code, 68 crystals' conductivities near 300 K lay a median of 12% above their measured values, and missed them by a factor of 1.3 on average. Most of those have no molecular ion."}, "notes": ["The conductivity is a mean over directions, for the perfect lattice as it is at 0 K, whether or not that survives to this temperature.", "The force constants were fitted to the forces in 70 randomly displaced supercells, with Born charges found by perturbation theory with PBEsol+U, on the crystal as relaxed in that, with a U of 3.32 eV on Co.", "The strongest bonds set the cubic forces' share, which says little of a loosely held atom.", "The carriers' medians are weighted by the heat that each mode carries, and that of the free path needn't be the product of the other two. These medians follow whichever modes still carry the heat, so more scattering can raise them.", "Branches are counted from the lowest at each wavevector.", "The phonons' mesh has 150 wavevectors, and a listed mode's share of the heat is that of all its equivalent wavevectors together. The modes nearest Γ also stand for the longer waves that the mesh misses, so their shares, and those of the lowest frequencies, depend on the mesh. The four-phonon rates are sampled at random, so the lifetime and share of a mode that is scattered mostly that way can be far off.", "Tunnelling between branches is in the conductivity, and is left out of the shares of the heat and of the medians.", "An element's sites are numbered in the order in which the structure lists them.", "The heat capacity and the diffusivity too are the vibrations' alone.", "Wavevectors q are in the reciprocal axes of the conventional cell.", "The remaining notes are on the crystal's structure and ground state.", "In our tests on oxides, the gap in r²SCAN with a U missed measured ones by 0.5 eV on average, and was about as often too wide as too narrow.", "r²SCAN+U can choose the wrong magnetic order, or give one to a crystal that really has none."], "caution": "Some of these results are doubtful; see the notes after them.", "structure": {"cell": {"a": 11.808, "b": 8.31, "c": 9.961, "beta": 118.6}, "sites": [["Co", "4c", 0.25, 0.25, 0], ["Co", "4e", 0, 0.5527, 0.25], ["P", "8f", 0.009, 0.2372, 0.4764], ["P", "8f", 0.1964, 0.0077, 0.6957], ["O", "8f", 0.0348, 0.3795, 0.408], ["O", "8f", 0.0477, 0.2574, 0.917], ["O", "8f", 0.0793, 0.113, 0.1558], ["O", "8f", 0.1406, 0.1387, 0.5622], ["O", "8f", 0.201, 0.4197, 0.8239], ["O", "8f", 0.2329, 0.0791, 0.846]], "relaxed_in": "r²SCAN+U (U = 2.3 eV on Co)", "starting_structure": "a measured one from the Crystallography Open Database"}, "values": {"conductivity_W_per_m_K": 1.4, "conductivity_by_axis_W_per_m_K": {"a": 1.3, "b": 1.6, "c": 1.4}, "principal_conductivities_W_per_m_K": [1.3, 1.4, 1.6], "isotopically_pure_conductivity_W_per_m_K": 1.4, "conductivity_in_100_nm_grains_W_per_m_K": 1.4, "conductivity_by_axis_within_one_100_nm_grain_W_per_m_K": {"a": 1.2, "b": 1.5, "c": 1.3}, "frequency_below_which_heat_is_carried_in_100_nm_grains_cm-1": {"50%": 76, "90%": 553}, "percent_of_heat_by_the_lowest_three_branches_in_100_nm_grains": 50, "lattice_thermal_diffusivity_mm2_per_s": 0.48, "isochoric_heat_capacity_MJ_per_m3_K": 2.95, "heat_carriers": {"median_free_path_nm": 3.4, "median_speed_km_per_s": 2.5, "median_lifetime_ps": 1.5, "percent_of_heat_capacity_that_carries_half_the_heat": 0.94}, "frequency_below_which_heat_is_carried_cm-1": {"50%": 66, "90%": 516}, "percent_of_heat_by_frequency_cm-1": {"0 to 200": 82, "200 to 400": 7, "400 to 600": 3, "600 to 800": 1, "800 to 1000": 0, "1000 to 1200": 4, "over 1200": 3}, "percent_of_heat_by_branch": {"1": 19, "2": 23, "3": 12, "4": 3, "5": 2, "6": 2, "7 to 108": 39}, "modes_that_carry_the_most_heat": [{"branch": 3, "at": "q = (0, 1/5, 0)", "equivalent_wavevectors": 2, "frequency_cm-1": 50, "speed_km_per_s": 6.0, "lifetime_ps": 4.2, "percent_of_heat": 4.2}, {"branch": 2, "at": "q = (0, 1/5, 1/5)", "equivalent_wavevectors": 4, "frequency_cm-1": 38, "speed_km_per_s": 3.4, "lifetime_ps": 6.6, "percent_of_heat": 3.8}, {"branch": 1, "at": "q = (0, 0, 1/5)", "equivalent_wavevectors": 2, "frequency_cm-1": 26, "speed_km_per_s": 3.4, "lifetime_ps": 11, "percent_of_heat": 3.3}, {"branch": 1, "at": "q = (0, 1/5, 0)", "equivalent_wavevectors": 2, "frequency_cm-1": 27, "speed_km_per_s": 3.3, "lifetime_ps": 9.8, "percent_of_heat": 3.0}, {"branch": 2, "at": "q = (1/3, 0, −1/5)", "equivalent_wavevectors": 2, "frequency_cm-1": 36, "speed_km_per_s": 3.5, "lifetime_ps": 7.2, "percent_of_heat": 3.0}, {"branch": 3, "at": "q = (0, 0, 1/5)", "equivalent_wavevectors": 2, "frequency_cm-1": 41, "speed_km_per_s": 4.8, "lifetime_ps": 4.2, "percent_of_heat": 2.5}, {"branch": 2, "at": "q = (1/3, 1/5, 0)", "equivalent_wavevectors": 4, "frequency_cm-1": 46, "speed_km_per_s": 3.4, "lifetime_ps": 4.0, "percent_of_heat": 2.4}, {"branch": 2, "at": "q = (0, 0, 1/5)", "equivalent_wavevectors": 2, "frequency_cm-1": 33, "speed_km_per_s": 4.2, "lifetime_ps": 5.0, "percent_of_heat": 2.3}], "heat_capacity_weighted_anharmonic_linewidth_percent_of_frequency": 4.3, "cubic_forces_at_classical_thermal_displacements_percent_of_harmonic": 19, "four_phonon_percent_of_heat_carrying_phonons_scattering": 30, "tunnelling_percent_of_conductivity": 45}, "ground_state": {"method": "r²SCAN+U", "program": "dft", "energy_above_hull_meV_per_atom": 0, "magnetic_order": "ferrimagnetic", "kind_of_order_is_decided_in_this_method": false}, "notes_on_the_results": {"notes": ["Those differ slightly, which adds to the error of any difference between the runs, and can by itself fail a check.", "The isotopes' scattering is by Tamura's formula, with each atom's density of modes from our own sum over 9,259 wavevectors, in place of phono3py's widths.", "The four-phonon rates are our own sum of the golden rule. Beside the quartic constants, their amplitude has the cubic ones in second order, which cancel much of the quartic term where stiff bonds swing.", "Resonances, which the three-phonon rates already count, are subtracted from the four-phonon ones, and a rate that then falls below zero is set to zero.", "The direction of the lowest principal value lies 7° from a.", "The forces are those of the ferrimagnetic state that was calculated, at 0 K. Its spins or orbitals then have less symmetry than the crystal, so the fit averages the force constants over their domains, and misses the harmonic forces by 1.1%. Heat that the spins carry is left out, and so is their scattering of phonons. That scattering would lower the lattice's part, above all where the spins are disordered. In our test at 300 K, MnF₂, MnO and MnTe, and NiO and Fe₂O₃ with a U, came out at 0.7 to 1.4 times their measured conductivities, but Cr₂O₃ at 3.4 times.", "The conductivity along a may not be converged, since the mesh of phonons has no more wavevectors along a than the coarser one that checks it.", "The conductivity would be 28% higher without four-phonon scattering, and unchanged in the relaxation-time approximation.", "Our own correction for the longest sound waves, which phono3py's mesh samples poorly, gives 8% of the conductivity.", "The grains' walls are taken to scatter every phonon. The conductivity in grains includes 0.64 W/(m K) of tunnelling, which was calculated again with the walls' scattering added to the modes' widths. The values by axis within one grain include tunnelling.", "Tunnelling isn't calculated again for the mean values without four-phonon scattering and with one isotope of each element, but is held at 0.64 W/(m K).", "By the fitted force constants, the lowest optical mode at Γ is 66 cm⁻¹, with 92% of its kinetic energy on O (35% on O4 and 33% on O3); and the lowest mode of the waves that double the cell, at the zone-boundary point q = (1, 0, 0), is 40 cm⁻¹, with 80% of its kinetic energy on O (31% on O3 and 26% on O4) and 17% on Co. Under 40 cm⁻¹ the fit can be off by tens of cm⁻¹, and can hide a weak instability. A mode can be low because its atoms are heavy, so these shares needn't show which atom is held most loosely.", "At 600 K its phonons are strongly damped. Heat then also shifts their frequencies, which is left out, and can change the value by a third or more.", "A separate calculation of its harmonic spectrum, by frozen waves, found no imaginary mode at its own wavevectors.", "The remaining notes are on the crystal's structure and ground state.", "The magnetic order is undecided, since the lowest states are too close to rank with confidence."]}, "run_times": {"this_property": ["Drawing of randomly displaced supercells: 4 s on 4 vCPUs (AMD EPYC).", "r²SCAN+U single point, 67 runs (spin-polarised): from 46 s (108 atoms, 4 k-points) to 16 min (180 atoms, 4 k-points) on 16 vCPUs, summing to 4.7 h.", "r²SCAN+U single point (144 atoms, 2 k-points, spin-polarised): 1.9 min on 32 vCPUs (AMD EPYC).", "r²SCAN+U single point, with its SCF unconverged, 6 runs (spin-polarised): from 11 min (180 atoms, 2 k-points) to 29 min (180 atoms, 4 k-points) on 16 vCPUs (AMD EPYC), summing to 1.7 h.", "r²SCAN+U single point, 6 runs (spin-polarised): from 23 min to 45 min (both of those: 180 atoms, 2 k-points) on 32 vCPUs (AMD EPYC), summing to 3.0 h.", "PBEsol+U single point, 3 runs (36 atoms, spin-polarised): from 19 s (30 k-points) to 39 s (100 k-points) on 16 vCPUs (AMD EPYC), summing to 85 s.", "PBEsol+U search for the lowest filling of the orbitals (36 atoms, 9 k-points, spin-polarised, light settings): 4.3 min on 4 vCPUs (AMD EPYC).", "PBEsol+U relaxation (36 atoms, 30 k-points, spin-polarised, 8 steps): 33 s on 16 vCPUs (AMD EPYC).", "PBEsol+U single point with band energies, 3 runs (36 atoms, 100 k-points, spin-polarised): from 45 s (bands at 31 k-points) to 71 s (bands at 106 k-points) on 16 vCPUs (AMD EPYC), summing to 2.8 min.", "PBEsol+U DFPT permittivity and Born charges with their ground state (36 atoms, 24 k-points, spin-polarised): 7.5 min on 16 vCPUs (AMD EPYC).", "phono3py and our own script, phonon Boltzmann transport with three-phonon scattering and randomly sampled four-phonon processes, after a fit of force constants to given forces (36 atoms, 150 three-phonon q-points): 23 min on 16 vCPUs (AMD EPYC).", "Together these used 209 vCPU-hours."]}}